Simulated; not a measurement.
{"formula": "Y2MoCrC3", "space_group": "Cm", "property": "magnetic ground state among collinear orders", "method": {"name": "r²SCAN", "program": "dft", "known_error": "On metals of V to Ni other than oxides and halides in our tests, it told rightly whether a magnet has a net moment or is an antiferromagnet in 82 of 96, made strong magnets' net moments 14% too large on average, and gave moments to 13 of 22 that have no magnetic order. Its competing phases and elements may have used any of our builds. Put on one zero, their energies agreed within 0.13 meV per atom in nine of ten, but about one magnetic run in fifty ended in another state."}, "notes": ["The moments are spins alone, and a site's is that within a sphere whose radius is about 0.4 of its atom's shortest bond.", "A label such as C1 counts that element's sites, in the structure's order.", "The polarisation is averaged over about 0.1 eV.", "Moments that are too large can reverse the polarisation's sign, as they do in iron.", "r²SCAN puts the magnetic metals Cr, Fe and Co too low in energy beside many of their compounds, so one that has been made can seem unstable, most of all where that element is among its competing phases.", "In our tests r²SCAN made most magnetic metals' net moments too large, a few by over half. A weak moment can be several times too large, and even a large one may not be real."], "caution": "Some of these results are doubtful; see the notes after them.", "structure": {"cell": {"a": 10.887, "b": 3.409, "c": 5.61, "beta": 106.44}, "sites": [["Y", "2a", 0, 0, 0], ["Y", "2a", 0.2163, 0, 0.6375], ["Mo", "2a", 0.4531, 0, 0.4383], ["Cr", "2a", 0.7615, 0, 0.205], ["C", "2a", 0.3171, 0, 0.0879], ["C", "2a", 0.6101, 0, 0.3141], ["C", "2a", 0.8793, 0, 0.5555]], "relaxed_in": "r²SCAN", "starting_structure": "a calculated one from the Open Quantum Materials Database"}, "values": {"magnetic_order": "ferromagnetic", "kind_of_order_is_decided_in_this_method": true, "net_moment_μB_per_formula_unit": 0.91, "magnetisation_T": 0.11, "site_moments_μB": {"Cr": 0.87, "C1": -0.07, "C2": -0.05}, "spin_polarisation_at_fermi_level_percent": 21, "list_of_orders": [{"order": "parallel spins", "energy_meV_per_magnetic_atom": 0}, {"order": "spins opposed in none of the Cr–Cr pairs at 3.41 Å, all at 5.61 Å and none at 5.70 Å", "energy_meV_per_magnetic_atom": 11.9}, {"order": "spins opposed in none of the Cr–Cr pairs at 3.41 Å, half at 5.61 Å and half at 5.70 Å", "energy_meV_per_magnetic_atom": 12.2}, {"order": "spins opposed in none of the Cr–Cr pairs at 3.41 Å, all at 5.61 Å and all at 5.70 Å", "energy_meV_per_magnetic_atom": 26}, {"order": "spins opposed in all of the Cr–Cr pairs at 3.41 Å, none at 5.61 Å and half at 5.70 Å (0.4 μB on Cr)", "energy_meV_per_magnetic_atom": 39}]}, "ground_state": {"method": "r²SCAN", "program": "dft", "energy_above_hull_meV_per_atom": 30}, "notes_on_the_results": {"notes": ["By their coarse meshes of k-points, the list's energies can be several meV off.", "This is the lowest state found from 13 collinear starts. The list's distances and energies, per Cr, are from rougher runs with fewer k-points, on the structure relaxed from parallel spins. The list leaves out further states, from +28 up."]}}